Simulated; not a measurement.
{"formula": "Rb2PdF6", "space_group": "Fm-3m", "property": "band gap under pressure", "method": {"name": "r²SCAN, from cells of slightly less and more volume with the shape and atoms relaxed, at 0 K", "program": "dft", "known_error": "In our tests of r²SCAN on nine mostly stiff crystals without moments, the gap's dE/d ln V was on average 1.0 eV from the measured one and its dE/dP 7 meV per GPa, though a soft crystal's error per GPa can be many times that."}, "notes": ["The remaining notes are on the crystal's structure and ground state.", "In our tests on compounds of Rh, Ir, Pd, Pt or Au with oxygen or a halogen, the gap in r²SCAN was typically 30 to 50% narrower than HSE06's, which may itself be too wide."], "caution": "Some of these results are doubtful; see the notes after them.", "structure": {"cell": {"a": 8.538}, "sites": [["Rb", "8c", 0.25, 0.25, 0.25], ["Pd", "4a", 0, 0, 0], ["F", "24e", 0.2246, 0, 0]], "relaxed_in": "r²SCAN", "starting_structure": "a calculated one from the Materials Project"}, "values": {"gap_slope_with_pressure_meV_per_GPa": -26.5, "gap_slope_with_log_volume_eV": 0.53, "least_direct_gap_slope_with_log_volume_eV": 0.53, "hydrostatic_bulk_modulus_GPa": 20.0}, "ground_state": {"method": "r²SCAN", "program": "dft", "energy_above_hull_meV_per_atom": 0, "band_gap_eV": 2.82, "magnetic_order": "none"}, "notes_on_the_results": {"notes": ["With 2% less and more volume (steps of 0.02 in ln V), and the shape and atoms relaxed, the pressure changes by +0.43 and −0.38 GPa, which is a bulk modulus of 20.0 GPa.", "The r²SCAN gap changes by −11 meV when squeezed and by +11 meV when stretched, so dE/d ln V is 0.53 eV and dE/dP is −26.5 meV per GPa.", "The gap stays direct, so the least direct gap has nearly the same slope.", "A slope of under 1 eV in the volume is within the method's error, so even its sign is unsure."]}, "run_times": {"this_property": ["r²SCAN relaxation in a fixed cell, 3 runs (9 atoms, 6×6×6 k-mesh): from 8 s (1 step) to 14 s (3 steps) on 4 vCPUs (AMD EPYC), summing to 31 s.", "r²SCAN single point with band energies, 3 runs (9 atoms, 4×4×4 k-mesh, bands at 22 k-points): 8 to 11 s each on 4 vCPUs (AMD EPYC), summing to 30 s.", "Together these used 4.1 vCPU-minutes."]}}